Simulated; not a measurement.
{"formula": "CsGdMo2O8", "space_group": "P2/c", "property": "band gap", "method": {"name": "HSE06, without phonons or spin–orbit coupling", "program": "dft"}, "notes": ["HSE06 with spin–orbit coupling isn't set up here for magnets.", "Coordinates of k are in the reciprocal axes of the conventional cell.", "The remaining notes are on the crystal's structure and ground state.", "r²SCAN can choose the wrong magnetic order, or give one to a crystal that really has none."], "caution": "The crystal's structure or ground state is in some doubt; see the notes after the results.", "structure": {"cell": {"a": 9.663, "b": 5.067, "c": 8.094, "beta": 92.84}, "sites": [["Cs", "2e", 0, 0.0563, 0.25], ["Gd", "2f", 0.5, 0.9986, 0.25], ["Mo", "4g", 0.3044, 0.4792, 0.4881], ["O", "4g", 0.1409, 0.3851, 0.9762], ["O", "4g", 0.3134, 0.2656, 0.6625], ["O", "4g", 0.3138, 0.2624, 0.3162], ["O", "4g", 0.4324, 0.2528, 0.9961]], "relaxed_in": "r²SCAN", "starting_structure": "a calculated one from the Materials Project"}, "values": {"band_gap_eV": 5.05, "gap_type": "direct", "valence_top_at": "zone-boundary point k = (0.5, 0, 0)", "conduction_bottom_at": "zone-boundary point k = (0.5, 0, 0)", "least_direct_gap_eV": 5.05, "band_gap_with_spin_orbit_eV": null}, "ground_state": {"method": "r²SCAN", "program": "dft", "energy_above_hull_meV_per_atom": 0, "band_gap_eV": 3.97, "magnetic_order": "antiferromagnetic", "kind_of_order_is_decided_in_this_method": false}, "notes_on_the_results": {"notes": ["The remaining notes are on the crystal's structure and ground state.", "Learned potentials relaxed some other structures of this formula and put them higher, and DFT didn't calculate them, so one may still be lower.", "The magnetic order is undecided, since the lowest states are too close to rank with confidence."], "on_the_method": {"known_error": "In our tests on 35 oxides of early transition metals to which it gave over 4 eV, HSE06's gap was always wider than the measured one, mostly an edge of absorption, by 1.0 eV on average."}}, "run_times": {"this_property": ["HSE06 single point with band energies (24 atoms, 18 k-points, bands at 8 k-points, spin-polarised): 2.0 min on 16 vCPUs (AMD EPYC)."]}}